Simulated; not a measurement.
{"formula": "Cu2InAlSe2S2", "space_group": "C2", "property": "dielectric response", "method": {"name": "r²SCAN perturbation theory, at 0 K", "program": "dft"}, "notes": ["In our tests on crystals that have gaps under 1.5 eV and no Pb or Bi, the electronic permittivity was up to 40% off.", "Our six compounds of Cu had electronic permittivities 15 to 38% too high.", "The indices and the reflectance, at normal incidence, hold well below the gap and above the vibrations, and the polarisability is by Clausius and Mossotti's relation. A single permittivity is a mean over directions, and the single index and the reflectance follow from the mean electronic permittivity. The principal indices are listed lowest first, and the birefringence is their spread.", "Tensors have x along a and y in the plane of a and b, and a Born tensor is that of the atom at its site's listed position, with a row for each direction of the field. An element's sites are numbered in the structure's order.", "The listed frequencies are harmonic, at Γ and transverse, with each degenerate set given once. Stability away from Γ wasn't calculated.", "The static permittivity is for a cell that keeps its shape, so it leaves out any part from a piezoelectric strain.", "The remaining notes are on the crystal's structure and ground state.", "r²SCAN puts Cu's and Ag's filled d levels too high, so such a compound's gap is typically 0.6 to 1.1 eV too narrow, and can close."], "caution": "Some of these results are doubtful; see the notes after them.", "structure": {"cell": {"a": 7.822, "b": 11.093, "c": 5.544, "beta": 134.79}, "sites": [["Cu", "2a", 0, 0, 0], ["Cu", "2b", 0, 0.7211, 0.5], ["In", "2a", 0, 0.4867, 0], ["Al", "2b", 0, 0.2293, 0.5], ["Se", "4c", 0.2315, 0.8518, 0.9993], ["S", "4c", 0.2331, 0.1162, 0.478]], "relaxed_in": "r²SCAN", "starting_structure": "a calculated one from the Open Quantum Materials Database"}, "values": {"static_permittivity": 10.2, "electronic_permittivity": 7.67, "ionic_permittivity": 2.49, "refractive_index": 2.77, "principal_refractive_indices": [2.761, 2.764, 2.782], "birefringence": 0.022, "reflectance_below_the_gap": 0.22, "electronic_polarisability_Å3_per_formula_unit": 28.1, "static_permittivity_tensor": [[10.0, 0, 0.12], [0, 10.5, 0], [0.12, 0, 9.99]], "electronic_permittivity_tensor": [[7.67, 0, 0.05], [0, 7.62, 0], [0.05, 0, 7.71]], "born_charges_e": [{"site": "Cu1", "mean": 0.81, "tensor": [[0.88, 0, 0.14], [0, 0.95, 0], [-0.05, 0, 0.6]]}, {"site": "Cu2", "mean": 0.84, "tensor": [[0.78, 0, -0.09], [0, 0.76, 0], [0.14, 0, 0.98]]}, {"site": "In", "mean": 2.9, "tensor": [[2.84, 0, -0.01], [0, 3.05, 0], [0.02, 0, 2.82]]}, {"site": "Al", "mean": 2.55, "tensor": [[2.49, 0, -0.36], [0, 2.65, 0], [0.38, 0, 2.5]]}, {"site": "Se", "mean": -1.68, "tensor": [[-1.6, -0.44, 0.22], [-0.3, -1.77, 0.53], [0.03, 0.5, -1.66]]}, {"site": "S", "mean": -1.87, "tensor": [[-1.9, 0.57, -0.06], [0.61, -1.93, 0.37], [-0.27, 0.52, -1.79]]}], "infrared_active_frequencies_cm-1": [62, 71, 80, 92, 96, 106, 138, 166, 171, 178, 183, 207, 222, 265, 267, 271, 297, 313, 356, 387, 410], "permittivity_that_each_adds": [0.0, 0.03, 0.1, 0.04, 0.01, 0.07, 0.16, 0.2, 0.2, 0.07, 0.03, 0.13, 0.2, 0.07, 0.09, 0.02, 0.21, 0.05, 0.26, 0.28, 0.26], "other_optical_frequencies_cm-1": [], "highest_polar_longitudinal_frequency_cm-1": 432}, "ground_state": {"method": "r²SCAN", "program": "dft", "energy_above_hull_meV_per_atom": 45, "magnetic_order": "none"}, "notes_on_the_results": {"notes": ["The k-mesh may be coarse for the vibrations. It wasn't refined further, since a small error in their forces would change the static permittivity by under 4%.", "The least direct gap is only 0.93 eV in r²SCAN, whose gaps are usually too narrow, so the electronic permittivity and the figures that grow with it may be too large. In our tests r²SCAN's ε∞ was 7% above measurement in GaAs, but 29% in Cu₂O, whose band edge has d states.", "Of the 2.49 that the ions add to the mean permittivity, 0.28 comes from the vibration at 387 cm⁻¹ (kinetic energy 56% Al and 41% S), 0.26 from that at 356 cm⁻¹ (83% Al and 16% Se) and 0.26 from that at 410 cm⁻¹ (59% Al and 41% S). The lowest vibration that adds 0.1 or more is at 80 cm⁻¹ (40% Cu, 38% In and 17% Se), and adds 0.10. The polar vibrations' mean frequency, weighted by what each adds and taken over inverse squares, is 185 cm⁻¹. That leaves out those under 80 cm⁻¹, which together add only 0.03.", "The lowest optical vibration's kinetic energy is 59% Cu, 19% Se and 16% In, and the highest one's 59% Al and 41% S."], "on_the_method": {"known_error": "In our tests against measurements, in r²SCAN, electronic permittivities over 5, in transition metals' compounds, were typically 16% too high (12 crystals), and static ones under 20 in those compounds were 13% off (10, mostly measured at room temperature)."}}, "run_times": {"this_property": ["r²SCAN DFPT Γ-point phonons, permittivity and Born charges with their ground state (8 atoms, 128 k-points, 432-point k-mesh for the density and further k-points of its own for the field's response): 2.0 min on 16 vCPUs (AMD EPYC)."]}}